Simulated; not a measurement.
{"formula": "RuZn", "space_group": "P4/nmm", "property": "optical response and colour of a metal", "method": {"name": "r²SCAN", "program": "dft", "known_error": "In our tests on 21 metals, its reflectance near 633 nm missed the measured one by 4 percentage points in the median, but by 19 to 28 in copper, TiN and AuAl₂, and in an earlier test by 38 in VN."}, "notes": ["The spectrum is that of independent particles, without local fields or spin–orbit coupling. The free electrons' damping isn't calculated, but taken as 0.1 eV. The transitions between bands are smeared by 0.1 eV, and their lifetimes, which would smooth peaks and dips, are left out.", "A reflectance is a flat surface's at normal incidence, and the colour is that of its mirror reflection in daylight. They and ε are means over polarisations. The film is free-standing and has that mean ε, and the sunlight is AM1.5G. The sphere is far smaller than the wavelength, and a value for a range is a mean over photon energy.", "The lowest plasmon is taken as the first energy at which ε₁ rises through zero with an ε₂ under 2, or under 5 if that zero is sharp. The strongest peak of energy loss can lie far higher. Over 8 eV ε₁ often grazes zero, so the plasmon can be many eV wide, and another zero could have counted. Its energy hasn't been tested against measurement."], "values": {"unscreened_plasma_energy_of_free_electrons_eV": 3.37, "least_unscreened_plasma_energy_over_polarisations_eV": 3.25, "polarisation_of_plasmon_and_onset": "none, as they are those of the mean ε", "lowest_plasmon_eV": 12.34, "interband_onset_eV": null, "reflectance_percent": {"450 nm": 67, "550 nm": 64, "633 nm": 64, "650 nm": 64}, "permittivity_at_633_nm": {"ε1": 21, "ε2": 53}, "interband_ε2": {"0.5 eV": 21, "0.75 eV": 16, "1 eV": 15, "1.25 eV": 34, "1.5 eV": 33, "2 eV": 52, "3 eV": 34, "5 eV": 8.2}, "colour_CIELAB": {"L*": 84, "a*": 1, "b*": -2, "C*": 2}, "sunlight_absorbed_by_an_opaque_piece_percent": 39, "daylight_through_a_10_nm_film_percent": 8, "width_of_hyperbolic_range_eV": 0.0, "absorption_of_a_small_sphere_in_water_um2_per_um3": {"400 to 700 nm": 5.8, "700 to 1350 nm": 1.9}, "mean_interband_ε2_from_800_to_2500_nm": 23}, "structure": {"origin_choice": 2, "cell": {"a": 2.832, "c": 6.733}, "sites": [["Ru", "2c", 0.25, 0.25, 0.1209], ["Zn", "2c", 0.25, 0.25, 0.6258]], "relaxed_in": "r²SCAN", "starting_structure": "a calculated one from the Open Quantum Materials Database"}, "ground_state": {"method": "r²SCAN", "program": "dft", "energy_above_hull_meV_per_atom": 44, "magnetic_order": "none"}, "notes_on_the_results": {"notes": ["The free electrons' plasma energy is 3.37 eV (3.4 across c and 3.2 along c). The mean ε₁ first rises through zero at 0.53 eV, but with an ε₂ of 28 that is too damped to count as a plasmon. The lowest zero that is sharp, or has little loss, is the plasmon at 12.34 eV.", "Up to 8 eV, the mean ε₂ of the transitions between bands has a local peak of 52 at 2.0 eV. It is already over 1 at 0.3 eV, the lowest energy that is looked at, so no onset is given. A clear window, in which it stays under 1 just above the plasmon, is looked for only where the plasmon lies under 5 eV.", "At 633 nm, depending on the polarisation, it reflects 64% across c and 66% along c, a contrast of 2 points.", "The absorption of a small sphere of it in water has no strong, clear peak between 0.5 and 5 eV, but rises to 60 μm² per μm³ by 5 eV. The sphere's plasmon needs ε₁ near −3.5 and a small ε₂."]}, "run_times": {"this_property": ["r²SCAN single point with independent-particle optics (4 atoms, 1,152 k-points, 57 bands, k·p interpolation between the k-points): 42 s on 4 vCPUs (AMD EPYC)."]}}